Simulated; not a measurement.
{"conductor": "WSi2 (C11b)", "grain_boundary": "asymmetric 59° boundary (-9 3 4)/(7 -1 -16)", "series": ["Asymmetric high-angle grain boundaries in WSi2 (C11b)"], "method_of_the_energies": "Plane-wave PAW DFT in our DFT code, at 0 K, without vibrations or spin–orbit coupling. The periodic cell has 285 atoms, and two boundaries about 16 Å apart, which an inversion makes alike. r²SCAN relaxed its atoms (to 0.015 eV/Å, on a coarser mesh, and without the program's test for saddles) and its third vector. The energies are single points on a mesh of 16 k-points in the whole zone, in a single layer along the normal, with a Gaussian smearing of 0.15 eV extrapolated to none, and with the search for lower electronic states on. Those in PBEsol and RPBE are on r²SCAN's structures, scaled evenly to each method's own bulk volume. The plane waves fade out smoothly around 450 eV in r²SCAN, 450 eV in PBEsol and 450 eV in RPBE. The boundary's energy is the excess over the perfect crystal, strained as each grain is, on the same k-points in the plane, so that much of their error cancels.", "method_of_the_resistance": "Landauer transmission at zero bias between two semi-infinite perfect crystals, from plane-wave PAW DFT in our DFT code, in r²SCAN, PBEsol, LAK (the meta-GGA of Lebeda, Aschebrock and Kümmel) and PBEsol+SOC (with spin–orbit coupling), all on one structure. The junction's potential comes from a slab of 503 atoms, with about 20 Å or more of each crystal, k-points that span 38 Å or more, a Gaussian smearing of 0.1 eV and no search for lower electronic states. Each crystal's potential comes from a bulk run of its own. The plane waves fade out smoothly around 330 eV in r²SCAN, 330 eV in PBEsol, 570 eV in LAK and 330 eV in PBEsol+SOC. The conductance per area, G, is averaged over the electrons' energies at 300 K, with the atoms at rest, and is summed over 114 inequivalent k-points in r²SCAN, on a fixed mesh of 16×14. With G₁ and G₂ the perfect crystals' ballistic conductances, the specific resistance is 1/G − (1/G₁ + 1/G₂)/2, a formula that takes the arriving electrons' directions to be randomised. 1 fΩ m² is 10⁻¹⁵ Ω m². The junction is one boundary of the periodic cell, cut midway to the next on each side, and not relaxed again. The program's second, refined self-consistent run was left out.", "structure_found_by": "Learned potentials only proposed the structures. 4 independent searches, and one more from their best, made 8,379 trials on the learned PET-MAD-XS, many with annealing, that varied the grains' slide and the boundary's number of atoms, and exchanged unlike atoms, at the crystal's own composition. The learned PET-MAD ranked the best, and another learned potential annealed the lowest again. r²SCAN relaxed 27 candidates, and this is the lowest that ended soundly, as the relaxation's mesh ranked them. No larger repeat was tried, and the search kept the boundary to a layer about 10 Å thick.", "tests": "These tests began from our usual meshes, which have a single layer of k-points along the normal. We tested one randomly drawn high-angle boundary in each of nine conductors, in r²SCAN. Grains about 1.7 times as thick changed the energy by at most 3%. Outside MoSi2, they changed the resistance by 4% in Cu and by under 2% in the rest. In six, 18 Å of each crystal in place of 11, and a finer sum over k-points, each changed the resistance by under 1%. MoSi2's changed by 7% with a longer slab and by 2% with a finer sum. Searches twice as long, from other seeds, changed the energy by at most 1.9% for eight boundaries in elemental metals and eight in compounds, but two of their resistances by 5 and 9%. For one boundary each in CoAl, RhAl, IrAl, NiSi and NiSi2, 22 Å of each crystal in place of 15 changed the resistance by at most 0.4%, though a crystal's potential had strayed by up to 0.5 eV. On 15 ordered grain boundaries in 11 conductors, 25 Å of each crystal in the slab changed the resistance by at most 0.5%. As a second code, SIESTA with TBtrans repeated 21 of our smaller general boundaries and faults in PBEsol, on the same structures and by the same formula. Of those, 9 had guests, and all were drawn at random. Our DFT code's whole resistance differed from SIESTA's by a median 0.9%, and by at most 19%.", "lab_check": "We found no usable measurement of the resistance of a boundary or fault in such a compound. On elemental metals' clean boundaries this method missed its lab check, as in earlier studies, since real polycrystals resisted up to several times as much. These energies haven't been compared with measurements.", "geometry": {"chosen": "At random, from the boundaries with unlike planes on the two sides that fit a small periodic cell, are turned by over 15° and lie over 10° from a symmetric one. It stands for a general boundary, but isn't a draw from a real film's.", "lower grain": {"plane": "(-9 3 4)", "along_x": "[-1 -3 0]"}, "upper grain": {"plane": "(7 -1 -16)", "along_x": "[-3 -5 -1]"}, "disorientation_deg": 59, "that_smallest_equivalent_rotation's_axis_from_the_boundary's_normal_deg": 44, "largest_strain_of_either_grain_in_the_plane_percent": 0.26, "r²SCAN_lattice_constants_A": [3.212, 3.212, 7.804]}, "doubts": ["Some of these results are doubtful; see the notes after them."], "energy_J_m2": {"r²SCAN": 2.42, "PBEsol": 2.4, "RPBE": 2.16}, "resistance": {"r²SCAN": {"specific_resistance_fOhm_m2": 23.2, "conductance_per_fOhm_m2": 0.03321, "perfect_crystal's_ballistic_conductance_per_fOhm_m2": {"lower grain": 0.135, "upper grain": 0.156}, "percent_of_channels_reflected": {"lower grain": 75.4, "upper grain": 78.8}, "percent_that_must_reflect_for_want_of_a_channel_at_the_same_wavevector_of_this_cell": {"lower grain": 14.0, "upper grain": 26.0}, "change_in_the_resistance_on_every_other_k_point_percent": -1.9}, "PBEsol": {"specific_resistance_fOhm_m2": 20.0, "conductance_per_fOhm_m2": 0.03784, "perfect_crystal's_ballistic_conductance_per_fOhm_m2": {"lower grain": 0.142, "upper grain": 0.169}, "percent_of_channels_reflected": {"lower grain": 73.4, "upper grain": 77.7}, "percent_that_must_reflect_for_want_of_a_channel_at_the_same_wavevector_of_this_cell": {"lower grain": 12.0, "upper grain": 26.0}, "change_in_the_resistance_on_every_other_k_point_percent": 0.2}, "LAK": {"specific_resistance_fOhm_m2": 23.8, "conductance_per_fOhm_m2": 0.03229, "perfect_crystal's_ballistic_conductance_per_fOhm_m2": {"lower grain": 0.132, "upper grain": 0.149}, "percent_of_channels_reflected": {"lower grain": 75.6, "upper grain": 78.3}, "percent_that_must_reflect_for_want_of_a_channel_at_the_same_wavevector_of_this_cell": {"lower grain": 17.0, "upper grain": 26.0}, "change_in_the_resistance_on_every_other_k_point_percent": -2.9}, "PBEsol+SOC": {"specific_resistance_fOhm_m2": 19.1, "conductance_per_fOhm_m2": 0.03874, "perfect_crystal's_ballistic_conductance_per_fOhm_m2": {"lower grain": 0.137, "upper grain": 0.165}, "percent_of_channels_reflected": {"lower grain": 71.8, "upper grain": 76.5}, "percent_that_must_reflect_for_want_of_a_channel_at_the_same_wavevector_of_this_cell": {"lower grain": 12.0, "upper grain": 26.0}, "change_in_the_resistance_on_every_other_k_point_percent": -3.0}}, "its_range_across_methods_as_percent_of_their_mean": 21.8, "resistivity_that_one_such_boundary_across_a_line_every_10_nm_would_add_uOhm_cm": {"r²SCAN": 232, "PBEsol": 200, "LAK": 238, "PBEsol+SOC": 191}, "resistance_over_that_of_a_wall_that_scatters_every_electron_at_random": {"r²SCAN": 3.4, "PBEsol": 3.1, "LAK": 3.3, "PBEsol+SOC": 2.9}, "copper_by_the_same_methods": {"of": "the mean of six asymmetric high-angle grain boundaries", "specific_resistance_fOhm_m2": {"r²SCAN": 0.185, "PBEsol": 0.184, "LAK": 0.19}, "this_one's_over_that": {"r²SCAN": 130, "PBEsol": 110, "LAK": 130}}, "another_form_of_this_boundary": {"about": "In r²SCAN, the highest form on which one of the searches ended, as the relaxation's mesh ranked them.", "energy_J_m2": 2.6, "specific_resistance_fOhm_m2": 14.9}, "the_boundary": {"about": "In r²SCAN, against the perfect crystal with as many atoms. An atom is disturbed if its dozen or so nearest neighbours lie, as a root mean square, over 0.26 Å from their places on either side, where one of the wrong element counts as missing.", "repeat's_area_A2": 120.9, "excess_volume_A3_per_A2": 0.37, "disturbed_atoms_per_nm2": 44.7, "thickness_of_their_layer_A": 7.3, "change_in_pairs_within_2.92_A_per_nm2": {"Si–Si": -5.8, "Si–W": -16.5, "W–W": 0.8}, "shortest_distances_A": {"Si–Si": {"here": 2.31, "in_the_bulk": 2.58}, "Si–W": {"here": 2.35, "in_the_bulk": 2.61}, "W–W": {"here": 2.86, "in_the_bulk": 3.21}}, "roomiest_hole's_distance_to_its_atoms_A": {"here": 2.22, "in_the_bulk": 1.74}}, "structure": {"repeat_in_the_plane_A": [[10.1499, 0.0, 0.0], [0.9919, 11.9084, 0.0]], "lower_crystal": {"fills_the_heights_below_A": 0.0, "vectors_A": [[10.1499, 0.0, 0.0], [0.9919, 11.9084, 0.0], [2.0378, -4.0275, 0.3334]], "atoms_A": [["W", 7.093, 6.041, -0.5], ["Si", 7.088, 8.622, -0.054], ["Si", 7.084, 11.167, 0.387]]}, "atoms_between_A": [["Si", 4.051, 3.278, 0.05], ["W", 2.011, 9.903, 0.17], ["Si", 9.13, 4.587, 0.266], ["Si", 7.086, 11.17, 0.389], ["W", 4.047, 5.869, 0.497], ["Si", 1.014, 0.563, 0.618], ["Si", 9.127, 7.15, 0.712], ["W", 6.085, 1.836, 0.825], ["Si", 4.046, 8.46, 0.965], ["Si", 1.004, 3.103, 1.057], ["W", 9.116, 9.731, 1.159], ["Si", 6.079, 4.414, 1.265], ["Si", 4.038, 11.0, 1.412], ["W", 1.004, 5.691, 1.482], ["Si", 8.111, 0.38, 1.625], ["Si", 6.07, 6.983, 1.712], ["W", 3.037, 1.662, 1.847], ["Si", 1.007, 8.287, 1.956], ["Si", 8.116, 2.928, 2.028], ["W", 6.078, 9.555, 2.18], ["Si", 3.03, 4.246, 2.261], ["Si", 1.008, 10.838, 2.39], ["W", 8.115, 5.516, 2.475], ["Si", 5.068, 0.205, 2.628], ["Si", 3.04, 6.807, 2.721], ["W", 10.136, 1.481, 2.841], ["Si", 8.127, 8.123, 2.934], ["Si", 5.05, 2.765, 3.049], ["W", 3.032, 9.391, 3.173], ["Si", 10.142, 4.067, 3.282], ["Si", 8.113, 10.637, 3.454], ["W", 5.06, 5.354, 3.457], ["Si", 10.15, 6.638, 3.676], ["Si", 1.988, 0.041, 3.688], ["W", 7.089, 1.31, 3.818], ["Si", 5.063, 7.969, 4.006], ["Si", 1.997, 2.604, 4.082], ["W", 10.187, 9.209, 4.102], ["Si", 7.086, 3.867, 4.202], ["W", 2.013, 5.179, 4.444], ["Si", 5.038, 10.505, 4.47], ["Si", 7.036, 6.483, 4.549], ["Si", 10.06, 11.743, 4.691], ["W", 4.017, 1.159, 4.826], ["Si", 2.05, 7.792, 4.941], ["Si", 9.145, 2.394, 5.024], ["W", 7.121, 9.038, 5.165], ["Si", 4.018, 3.738, 5.292], ["W", 9.111, 5.02, 5.434], ["Si", 2.03, 10.322, 5.519], ["Si", 7.038, 11.627, 5.578], ["Si", 4.126, 6.362, 5.699], ["Si", 9.269, 7.747, 5.806], ["W", 0.908, 1.006, 5.865], ["Si", 5.952, 2.212, 6.033], ["W", 4.038, 8.888, 6.128], ["W", 6.093, 4.79, 6.312], ["Si", 0.924, 3.566, 6.313], ["Si", 1.042, 6.181, 6.49], ["Si", 7.389, 6.904, 6.844], ["Si", 7.967, 3.284, 6.854], ["Si", 4.028, 11.502, 6.89], ["W", 7.862, 0.763, 6.954], ["Si", 2.978, 2.077, 7.034], ["Si", 8.431, 10.125, 7.236], ["W", 1.012, 8.678, 7.314], ["W", 3.074, 4.794, 7.36], ["Si", 10.954, 11.221, 7.51], ["Si", 6.001, 9.239, 7.623], ["Si", 2.992, 7.301, 7.986], ["Si", 9.332, 7.266, 8.201], ["W", 5.436, 6.782, 8.26], ["W", 8.406, 4.911, 8.577], ["Si", 0.815, 5.379, 8.659], ["Si", 5.74, 4.21, 8.661], ["W", 0.9, 2.908, 8.862], ["Si", 5.904, 1.49, 8.907], ["Si", 8.549, 2.274, 8.949], ["Si", 3.35, 3.281, 9.135], ["W", 3.382, 0.879, 9.269], ["Si", 0.897, 0.389, 9.316], ["Si", 9.431, 11.618, 9.407], ["W", 6.955, 10.913, 9.447], ["Si", 4.381, 10.291, 9.515], ["Si", 1.846, 9.615, 9.604], ["Si", 6.855, 8.37, 9.874], ["W", 9.392, 9.043, 9.879], ["Si", 4.189, 7.802, 10.126], ["W", 1.725, 7.119, 10.29], ["Si", 6.819, 5.858, 10.335], ["Si", 9.359, 6.457, 10.439], ["W", 4.315, 5.147, 10.541], ["Si", 1.824, 4.543, 10.713], ["Si", 9.449, 3.877, 10.721], ["W", 6.896, 3.218, 10.755], ["Si", 4.431, 2.491, 11.056], ["Si", 1.857, 1.929, 11.098], ["W", 9.464, 1.324, 11.189], ["Si", 6.918, 0.681, 11.244], ["Si", 5.387, 11.863, 11.395], ["W", 2.819, 11.281, 11.517], ["Si", 10.453, 10.654, 11.595], ["Si", 7.874, 10.021, 11.694], ["W", 5.353, 9.355, 11.863], ["Si", 2.798, 8.747, 11.984], ["Si", 10.418, 8.121, 12.077], ["W", 7.864, 7.444, 12.191], ["Si", 5.339, 6.8, 12.299], ["Si", 2.807, 6.169, 12.421], ["W", 10.427, 5.505, 12.556], ["Si", 7.884, 4.863, 12.617], ["Si", 5.358, 4.213, 12.704], ["W", 2.832, 3.569, 12.882], ["Si", 0.297, 2.939, 12.977], ["Si", 7.911, 2.277, 13.051], ["W", 5.395, 1.633, 13.199], ["Si", 2.843, 0.993, 13.309], ["Si", 0.302, 0.349, 13.392], ["W", 8.901, 11.634, 13.511], ["Si", 6.375, 10.981, 13.632], ["Si", 3.819, 10.332, 13.739], ["W", 1.282, 9.704, 13.87], ["Si", 8.895, 9.072, 13.967], ["Si", 6.346, 8.413, 14.066], ["W", 3.826, 7.77, 14.2], ["Si", 1.289, 7.136, 14.315], ["Si", 8.891, 6.482, 14.396], ["W", 6.366, 5.834, 14.504], ["Si", 3.838, 5.201, 14.637], ["Si", 1.295, 4.542, 14.745], ["W", 8.905, 3.912, 14.843], ["Si", 6.377, 3.27, 14.964], ["Si", 3.839, 2.612, 15.068], ["W", 1.3, 1.978, 15.189], ["Si", 8.921, 1.345, 15.297], ["Si", 6.383, 0.681, 15.401], ["W", 3.842, 0.05, 15.517], ["Si", 2.3, 11.323, 15.642], ["Si", 9.904, 10.672, 15.729], ["W", 7.371, 10.028, 15.85], ["Si", 4.839, 9.394, 15.972], ["Si", 2.295, 8.742, 16.068], ["W", 9.912, 8.101, 16.183]], "upper_crystal": {"fills_the_heights_above_A": 16.243, "vectors_A": [[10.1499, 0.0, 0.0], [0.9919, 11.9084, 0.0], [2.5398, -1.9299, 0.3325]], "atoms_A": [["W", -0.238, 8.101, 16.183], ["Si", -1.247, 6.478, 14.402], ["Si", -2.242, 4.876, 12.645]]}}, "notes_on_the_results": {"doubts": ["Fewer than two of the independent searches ended on a form that r²SCAN puts within 0.03 J/m² of this one, so a lower one may well exist.", "In r²SCAN, PBEsol, LAK and PBEsol+SOC: a crystal has few channels. "]}, "run_times": ["r²SCAN relaxation of the bulk, in our DFT code (3 atoms): 50 s on 16 vCPUs (AMD EPYC).", "r²SCAN relaxation of the two strained crystals, in our DFT code (3 atoms): 300 s on 16 vCPUs (Intel Xeon 6975P-C).", "search for the boundary's low forms, on the learned potentials PET-MAD-XS and PET-MAD, 5 runs: 6,742 to 6,801 s each on 32 vCPUs (AMD EPYC).", "anneals by molecular dynamics, and relaxations with a learned potential, and not DFT, 3 runs (276 to 291 atoms): 561 to 832 s each on one shared H100.", "r²SCAN relaxation of a form of the boundary, in our DFT code, 27 runs (276 to 297 atoms): 14 to 25 s each on one H100.", "r²SCAN single points of the grains' perfect crystals, in our DFT code, 2 runs (3 atoms): 10 to 11 s each on one H100.", "r²SCAN single point of the bicrystal, in our DFT code, 2 runs (285 to 291 atoms): 94 to 105 s each on one H100.", "PBEsol relaxation of the bulk, in our DFT code (3 atoms): 18 s on one H200.", "PBEsol single point of the bicrystal, in our DFT code (285 atoms): 51 s on one H100.", "PBEsol single points of the grains' perfect crystals, in our DFT code (3 atoms): 10 s on one H100.", "RPBE relaxation of the bulk, in our DFT code (3 atoms): 15 s on one H200.", "RPBE single point of the bicrystal, in our DFT code (285 atoms): 49 s on one H100.", "RPBE single points of the grains' perfect crystals, in our DFT code (3 atoms): 12 s on one H100.", "r²SCAN transmission in our DFT code, 2 runs (503 to 506 atoms): 415 to 560 s each on one H100.", "PBEsol transmission in our DFT code (503 atoms): 526 s on one H100.", "LAK transmission in our DFT code (503 atoms): 1,455 s on one H100.", "PBEsol+SOC transmission in our DFT code (503 atoms): 3,133 s on one H100."]}